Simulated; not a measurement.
{"formula": "TlLuTe2", "space_group": "R-3m", "property": "point defect", "of": {"defect": "interstitial Lu"}, "method": {"name": "r²SCAN+rVV10 supercell at one k-point, searched from several starting structures in PBEsol, corrected for its size, and set against HSE06's band edges", "program": "VASP 6.6.1, with our DFT code for the band edges and the permittivity, and pydefect 0.10.1 for the correction"}, "notes": ["Charges from +3 to +1 were calculated, in a supercell of 48 atoms whose images lie 12.1 Å apart. There, at one mean-value k-point, away from Γ, VASP relaxed nine defect structures with PBEsol, and then, with r²SCAN+rVV10, the best at each charge that the defect held. A relaxation stops, often at its first step in the second functional, once it is predicted to gain under 4 meV more in the first or 8 meV in the second, and that gain is counted. One that runs out of steps may have up to 50 meV left. The size correction (after Kumagai and Oba) uses a static permittivity of 19 to 23 by axis.", "Each charge's spin was chosen at a k-point that splits degenerate levels, and in PBEsol unless another came close there, so a higher one may be the true one. Only its likeliest places were calculated, so a lower one may have been missed. Only the nearest neighbours are listed, so longer bonds may be left out.", "The remaining notes are on the crystal's structure and ground state.", "Without spin–orbit coupling, a narrow gap in r²SCAN+rVV10 of a compound of Sb, Te, Hg or Tl can be too wide as well as too narrow.", "With spin–orbit coupling a gap in r²SCAN+rVV10 is usually too narrow, so it needn't be nearer the real one than the gap without."], "caution": "Some of these results are doubtful; see the notes after them.", "structure": {"cell": {"a": 4.336, "c": 24.289}, "sites": [["Tl", "3a", 0, 0, 0], ["Lu", "3b", 0, 0, 0.5], ["Te", "6c", 0, 0, 0.2369]], "relaxed_in": "r²SCAN+rVV10", "starting_structure": "a calculated one from the Materials Project"}, "values": {"host_band_gap_eV": 0.96, "stable_charges": [2, 1, 0], "further_charges_may_be_stable": true, "transition_levels": [{"charges": "+2/+1", "above_valence_band_eV": null, "below_conduction_band_eV": null}, {"charges": "+1/0", "above_valence_band_eV": null, "below_conduction_band_eV": null}], "formation_energy_with_fermi_level_at_valence_band_top_eV": {"+3": 2.29, "+2": 2.27, "+1": null, "0": null}, "formation_energy_with_fermi_level_in_mid_gap_eV": null, "growth_for_these_energies": {"favours_the_defect": "most", "chemical_potentials_from_elements_at_0_K_eV": {"Lu": -1.65}, "in_equilibrium_with": ["elemental Tl", "solid Lu₂Te₃ from the Materials Project"]}, "opposite_growth": {"chemical_potentials_from_elements_at_0_K_eV": {"Lu": -4.06}, "in_equilibrium_with": ["elemental Te", "solid Tl₂Te₃ from the Materials Project"], "adds_to_formation_energy_eV": 2.41}, "unpaired_electrons": {"+2": 1, "+1": 0}}, "ground_state": {"method": "r²SCAN+rVV10", "program": "our DFT code", "energy_above_hull_meV_per_atom": 0, "magnetic_order": "none"}, "notes_on_the_results": {"notes": ["Aligned by the mean electrostatic potential, HSE06's valence-band top lies 0.07 eV below r²SCAN+rVV10's, and its conduction-band bottom 0.16 eV above r²SCAN+rVV10's, whose gap is 0.73 eV with the supercell's settings. These values leave out spin–orbit coupling, which narrows the ground state's gap by 0.14 eV. Unless it is said below, a deep level stays put while those edges move, so its depth changes by that edge's shift.", "The level (+1/0) is shallow: no supercell had that charge, and a hydrogen-like model with a calculated band mass of 0.44 free-electron masses binds it by roughly 0.014 eV. At a charge of +1 the electron has a wide orbital made of the band's own states, so that electron's energy is counted from the conduction-band bottom, and moves with it from r²SCAN to HSE06. It isn't clear whether one of its orbitals shifts with a band edge from r²SCAN to HSE06, which leaves its formation energy and its level (+2/+1) unsettled.", "At a charge of +2, with one unpaired electron and 53% of the atoms' spin on two Lu, it has 4 Te at 2.97 Å, 3 Tl at 3.13 to 3.16 Å and 1 Lu at 3.51 Å. At a charge of +1, it has 4 Te at 2.93 to 3.02 Å and 3 Tl at 3.15 to 3.18 Å.", "At a charge of +1 the defect can capture a hole from the valence-band top, which frees 0.58 eV. Its luminescence isn't settled, since its level (+2/+1) turns on whether one of its orbitals moves with a band edge, which is in doubt, so these numbers are only for information. The atoms then move, by 3.5 amu^½ Å in mass-weighted distance, and give 0.12 eV to phonons, so the emission peaks at 0.46 eV. Of that relaxation, 0.07 eV is the correction for the cell's size, mostly for the ions' polarisation beyond it. The motion and its forces are only those within the cell. They relax too little within the cell for the phonons' energy to be told from noise, but by a classical estimate the band is 0.18 eV wide at half its height at 300 K. As it came, that energy is 11 meV, for a Huang–Rhys factor of 11.1, which is only for information. The two states' parabolas cross 0.44 eV up, which is the classical barrier to capture without light. Any error in HSE06's gap passes into these energies.", "No run was made at a charge of 0, so a deeper state there isn't ruled out. No run was made at a negative charge, since the search stops where PBEsol shows no level of the defect's own for more electrons, so such a state isn't ruled out. No search was made for a distortion that traps its electron on the host's atoms, and one so light is taken to stay free.", "These numbers aren't settled, and are only for information. With the Fermi level at the valence-band top, the formation energy came out at 2.84 eV at a charge of +1 and 3.79 eV at 0. Counted from the valence-band top, the runs put the level (+2/+1) at 0.58 eV and the level (+1/0) at 0.95 eV. In mid-gap the formation energy came out at 3.23 eV."], "on_the_method": {"known_error": "This sort of defect wasn't checked systematically, but donors' levels deeper than 0.1 eV were 0.4 eV from measured ones on average, and anion vacancies' 0.6 eV; formation energies were 0.5 eV off for Schottky and Frenkel pairs, nearly all in halides, and a like calculation of neutral oxygen vacancies was 0.8 eV off."}}, "run_times": {"this_property": ["Our DFT code, r²SCAN single point, 2 runs (4 atoms): 6 s (81 k-points) and 7 s (338 k-points) on 4 vCPUs.", "Our DFT code, r²SCAN single point with band energies, 2 runs (4 atoms, 196 k-points): 7 s (bands at 14 k-points) and 10 s (bands at 99 k-points) on 4 vCPUs.", "Our DFT code, HSE06 single point with band energies (4 atoms, 108 k-points, bands at 3 k-points): 43 s on 16 vCPUs (Intel Xeon).", "Our DFT code, r²SCAN single point with band energies (4 atoms, 196 k-points, bands at 4 k-points): 11 s on 4 vCPUs (Intel Xeon).", "Our DFT code, r²SCAN DFPT Γ-point phonons, permittivity and Born charges with their ground state (4 atoms, 108 k-points, 256-point k-mesh for the density and further k-points of its own for the field's response): 3.2 min on 4 vCPUs (Intel Xeon).", "pydefect, finite-size charge corrections, 14 runs: 2 to 3 s each on 4 vCPUs (AMD EPYC), summing to 32 s.", "Its runs, timed or not, include those on the perfect crystal, and any on an element, but not those behind its hull of competing phases."]}}